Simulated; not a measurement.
{"formula": "SrMnN2", "space_group": "P2_1/c", "property": "band gap", "method": {"name": "HSE06, without phonons or spin–orbit coupling", "program": "dft", "known_error": "In our tests on 44 magnetic insulators of 3d metals, HSE06 missed the measured gap, mostly an edge of absorption, by 0.7 eV on average, and was usually too wide."}, "notes": ["HSE06's band edges were sought on its k-mesh, at points where the ground state's bands lie at or near their edges, and where its own levels pointed to a narrower gap. So a place that symmetry doesn't fix is usually taken from those bands, and is only rough.", "HSE06 can hold up moments and open a false gap in a compound that is really a metal, as many with one d electron or a mixed valence are.", "Coordinates of k are in the reciprocal axes of the conventional cell.", "The remaining notes are on the crystal's structure and ground state.", "r²SCAN can choose the wrong magnetic order, or give one to a crystal that really has none."], "caution": "The crystal's structure or ground state is in some doubt; see the notes after the results.", "values": {"band_gap_eV": 1.08, "gap_type": "indirect", "valence_top_at": "near k = (0.44, 0.5, −0.4)", "conduction_bottom_at": "zone-boundary point k = (0.5, 0, 0)", "least_direct_gap_eV": 1.24, "least_direct_gap_at": "near k = (0.44, 0.5, −0.4)"}, "structure": {"cell": {"a": 6.028, "b": 7.492, "c": 5.522, "beta": 112.24}, "sites": [["Sr", "4e", 0.1597, 0.081, 0.3262], ["Mn", "4e", 0.3835, 0.6407, 0.4317], ["N", "4e", 0.2875, 0.0915, 0.9218], ["N", "4e", 0.2475, 0.712, 0.0885]], "relaxed_in": "r²SCAN", "starting_structure": "a calculated one from the Materials Project"}, "ground_state": {"method": "r²SCAN", "program": "dft", "energy_above_hull_meV_per_atom": 31, "band_gap_eV": 0.21, "magnetic_order": "antiferromagnetic"}, "notes_on_the_results": {"notes": ["The remaining notes are on the crystal's structure and ground state.", "Calculated moments can open a gap as narrow as this crystal's in one that is really a metal, as r²SCAN's do in TaSe₂, though a real gap may also be wider."]}, "run_times": {"this_property": ["HSE06 single point with band energies (16 atoms, 45 k-points, bands at 12 k-points, spin-polarised): 86 s on 16 vCPUs (AMD EPYC)."]}}